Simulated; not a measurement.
{"formula": "CsRbYb2P2", "space_group": "P4mm", "property": "effective masses", "method": {"name": "r²SCAN+rVV10 without spin–orbit coupling or phonons, as the bare bands' conductivity masses, averaged over each edge's carriers at 300 K", "program": "The DFT code and BoltzTraP2 26.3.1"}, "notes": ["A carrier's mass is the harmonic mean over directions.", "The distance to the next band is the least at one k-point, among the states within 0.1 eV of the edge.", "Spin–orbit coupling on its heavy atoms can change the masses markedly.", "Values are capped at 50 mₑ. A heavier mass is only rough, and the interpolation's noise can make it far too light.", "Coordinates of k are in the reciprocal axes of the conventional cell.", "The remaining notes are on the crystal's structure and ground state.", "r²SCAN binds trivalent Yb too weakly, by about 0.6 eV for each Yb atom beyond its usual error, and divalent YbCl₂ by 0.4, in our tests against measurement.", "r²SCAN puts ytterbium's filled 4f states too high, so the real gap may be much wider than r²SCAN's.", "With spin–orbit coupling a gap in r²SCAN+rVV10 is usually too narrow, so it needn't be nearer the real one than the gap without."], "caution": "Some of these results are doubtful; see the notes after them.", "values": {"electron_mass_mₑ": 0.51, "electron_masses_by_direction_mₑ": {"in the ab plane": 0.44, "along c": 0.72}, "electron_density_of_states_mass_mₑ": 0.54, "effective_density_of_conduction_states_at_300_K_per_cm3": 9.8e+18, "conduction_bottom_at": "Γ", "distance_to_the_next_conduction_band_eV": 0.23, "hole_mass_mₑ": "over 50", "hole_masses_by_direction_mₑ": {"in the ab plane": 39, "along c": "over 50"}, "hole_density_of_states_mass_mₑ": "over 50", "valence_top_at": "near k = (0.31, 0.31, 0.5)", "distance_to_the_next_valence_band_eV": 0.0}, "structure": {"cell": {"a": 4.954, "c": 7.945}, "sites": [["Cs", "1a", 0, 0, 0], ["Rb", "1b", 0.5, 0.5, 0.2464], ["Yb", "2c", 0.5, 0, 0.6214], ["P", "1a", 0, 0, 0.4483], ["P", "1b", 0.5, 0.5, 0.7971]], "relaxed_in": "r²SCAN+rVV10", "starting_structure": "a calculated one from the Open Quantum Materials Database"}, "ground_state": {"method": "r²SCAN+rVV10", "program": "dft", "energy_above_hull_meV_per_atom": 48, "magnetic_order": "none"}, "notes_on_the_results": {"notes": ["Holes, whose edge lies at a point near k = (0.31, 0.31, 0.5): 39.3 mₑ in the ab plane and 480 along c, with a harmonic mean of 57. Their density-of-states mass, with all bands and valleys, is 66 mₑ. At the edge's own wavevector, the next band lies 0.03 eV lower. Among the states within 0.1 eV of the edge, that vertical distance falls to zero.", "HSE06 puts the valence top at M, so the holes' masses may differ from these.", "The gap of these bands, 0.11 eV, is well under HSE06's, 1.51, so their edges may be other states than the real ones, or have other shapes.", "A check of the slopes at some points suggests that the interpolation makes the holes about 8% too heavy.", "r²SCAN+rVV10 puts ytterbium's filled 4f states too high, so the holes here may be theirs where a real crystal's aren't.", "The remaining notes are on the crystal's structure and ground state.", "Spin–orbit coupling takes the ground state's density of states at the Fermi level from 0.00 to 10.44 per eV per atom."], "on_the_method": {"known_error": "We have no test on bands as narrow as its holes', whose masses depend strongly on the functional, and whose real carriers often hop as small polarons."}}, "run_times": {"this_property": ["r²SCAN+rVV10 single point with band energies, 4 runs (6 atoms, 128 k-points): from 16 s (bands at 1 k-point) to 47 s (bands at 110 k-points) on 4 vCPUs (Intel Xeon), summing to 1.9 min.", "r²SCAN+rVV10 single point with band energies, 3 runs (6 atoms, 128 k-points): from 7 s (bands at 183 k-points) to 21 s (bands at 320 k-points) on 16 vCPUs, summing to 46 s.", "BoltzTraP2, band interpolation and Boltzmann transport (6 atoms, 16 bands, 313 irreducible k-points): 19 s on 4 vCPUs (Intel Xeon).", "Together these used 21 vCPU-minutes."]}}